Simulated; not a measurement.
{"formula": "Y2CoAgC", "space_group": "P4/mmm", "property": "magnetocrystalline anisotropy and orbital moments", "method": {"name": "r²SCAN with spin–orbit coupling, in the projected form, by second variation, summed by tetrahedra", "program": "dft", "known_error": "On 20 ferromagnetic metals in our tests, given their measured structures and orders, it had the measured easy direction for 16 and the anisotropy constant within a factor of two for 10, but another order can reverse its sign. r²SCAN has no unique form for spins that can tilt. On 60 random magnets with small cells, in the DFT code but with smearing, older PAW data and coarser k-meshes, the spin–orbit part in its multicollinear form, which we trust less, differed from the projected form's by a median of 21%, and had the other sign for 6. In the projected form, second variation came within 10% of self-consistent runs for 56 of the 58 of those that had both."}, "notes": ["In the calculated order, spins are opposed in all of the Co–Co pairs at 3.64 Å and in none at 5.02 Å. The real crystal's pattern can be another.", "The anisotropy is for 0 K, and includes the dipolar energy. We haven't tested the orbital moments against measurements.", "The remaining notes are on the crystal's structure and ground state.", "r²SCAN can give a metal moments that are too large, or that the real one lacks, and can choose the wrong order."], "values": {"anisotropy_constant_MJ_per_m3": 0.33, "anisotropy_energy_meV_per_magnetic_atom": 0.19, "easy_axis": "c", "direction_is_clear_of_the_k_point_error": true, "orbital_moments_μB": {"spins along c": {"Co": 0.062}, "spins along a": {"Co": 0.045}}}, "structure": {"cell": {"a": 5.019, "c": 3.637}, "sites": [["Y", "2e", 0, 0.5, 0.5], ["Co", "1a", 0, 0, 0], ["Ag", "1c", 0.5, 0.5, 0], ["C", "1b", 0, 0, 0.5]], "relaxed_in": "r²SCAN", "starting_structure": "a calculated one from the Open Quantum Materials Database"}, "ground_state": {"method": "r²SCAN", "program": "dft", "energy_above_hull_meV_per_atom": 0, "magnetic_order": "antiferromagnetic"}, "notes_on_the_results": {"notes": ["Spin–orbit coupling is added to the collinear state by second variation. In r²SCAN the spin moments within atomic spheres are Co ±1.06 μB.", "The easy axis is c. Spins at right angles to it, along a, cost 0.188 meV per magnetic atom more, so K = 0.328 MJ/m³, to within about 0.014 from the k-points and how they are summed.", "In meV per magnetic atom, the energy along a less that along c is made of +0.197 from spin–orbit coupling in second variation with smearing, −0.004 from removing the smearing and −0.005 from the dipolar fields between the atoms (without a sample's shape). Half the change in each element's spin–orbit energy is Y +0.007, Co +0.152, Ag +0.037, C −0.003. That splits what two elements cause together equally between them, and would add up to the first part if second order were exact.", "Orbital moments are means over a site's atoms, projected on orthogonalised (Löwdin) atomic orbitals, in second variation, and positive where parallel to the atom's spin.", "The dipolar part is summed over the spin density of the run without spin–orbit coupling. It leaves out each atom's field on itself, taking an atom to be all the points that lie nearest to it. With touching spheres as the atoms, it would be −0.007 meV per magnetic atom, in place of −0.005.", "In its projected form, r²SCAN sees the spin density only along the direction that is being tested, so a tilt of the spins away from that direction has no exchange field.", "The finest k-mesh has 1,728 points. The directions' energies are summed on it by tetrahedra, which have no smearing but converge more slowly with the k-mesh. The density, the spin and orbital moments and the elements' shares have a Gaussian smearing of 0.1 eV. The PAW data and the cutoff, of 561 eV, are the defaults of the DFT code."]}, "run_times": {"this_property": ["r²SCAN single point (10 atoms, 216 k-points, spin-polarised): 30 s on 4 vCPUs (Intel Xeon).", "NumPy and SciPy, dipolar sum over the spin density: 8 s on 4 vCPUs (Intel Xeon).", "r²SCAN single point with force-theorem magnetic anisotropy, continued from the converged state (10 atoms, 216 k-points, 1,728-point k-mesh for the non-self-consistent bands, spin-polarised): 3.8 min on 4 vCPUs (Intel Xeon).", "Together these used 18 vCPU-minutes."]}}